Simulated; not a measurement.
{"formula": "HfSnS3", "space_group": "Pnma", "property": "point defect", "of": {"defect": "V on Hf's site"}, "method": {"name": "r²SCAN+rVV10 supercell at one k-point, searched from several starting structures in PBEsol, corrected for its size, and set against HSE06's band edges", "program": "VASP 6.6.1, with our DFT code for the band edges and the permittivity, and pydefect 0.10.1 for the correction", "known_error": "Twenty-nine levels of Ti to Cu, nearly all in tetrahedral semiconductors, were 0.2 eV from measured ones on average, but both in gaps of over 3.5 eV were 0.8 too high; formation energies were 0.5 eV off for Schottky and Frenkel pairs, nearly all in halides, and a like calculation of neutral oxygen vacancies was 0.8 eV off."}, "notes": ["Charges from +1 to −3 were calculated, in a supercell of 60 atoms whose images lie 9.9 Å apart. There, at one mean-value k-point, away from Γ, VASP relaxed 27 defect structures with PBEsol, and then, with r²SCAN+rVV10, the best at each charge that the defect held. A relaxation stops, often at its first step in the second functional, once it is predicted to gain under 4 meV more in the first or 8 meV in the second, and that gain is counted. One that runs out of steps may have up to 50 meV left. The size correction (after Kumagai and Oba) uses a static permittivity of 15 to 28 by axis.", "Where V has a partly filled d or f shell, its levels are less sure, since r²SCAN misplaces such a shell.", "Only the nearest neighbours are listed, so longer bonds may be left out.", "The remaining notes are on the crystal's structure and ground state.", "The gap in r²SCAN+rVV10 is typically 20 to 30% too narrow, by our tests."], "caution": "Some of these results are doubtful; see the notes after them.", "values": {"host_band_gap_eV": 1.67, "stable_charges": [0, -1, -2], "transition_levels": [{"charges": "0/-1", "above_valence_band_eV": 0.51, "below_conduction_band_eV": 1.16}, {"charges": "-1/-2", "above_valence_band_eV": 1.23, "below_conduction_band_eV": 0.44}], "formation_energy_with_fermi_level_at_valence_band_top_eV": {"+1": 0.82, "0": 0.79, "-1": 1.31, "-2": 2.53}, "formation_energy_with_fermi_level_in_mid_gap_eV": 0.47, "growth_for_these_energies": {"favours_the_defect": "most", "chemical_potentials_from_elements_at_0_K_eV": {"V": -2.4, "Hf": -4.44}, "in_equilibrium_with": ["solid SnS₂ from the Materials Project", "solid Sn₂S₃ from the Materials Project", "solid V₃S₄ from the Materials Project"]}, "unpaired_electrons": {"0": 1, "-1": 2, "-2": 3}, "capture_of_a_carrier": {"charge_before": 0, "captures": "electron", "zero_phonon_line_eV": 1.16, "relaxation_energy_eV": 0.29, "mean_phonon_energy_meV": 33, "huang_rhys_factor": 8.7, "classical_barrier_to_nonradiative_capture_eV": 0.67, "emission_peak_if_radiative_eV": 0.87, "emission_width_at_300_K_eV": 0.3}}, "structure": {"cell": {"a": 9.232, "b": 3.694, "c": 13.888}, "sites": [["Hf", "4c", 0.1604, 0.25, 0.0498], ["Sn", "4c", 0.0439, 0.25, 0.6712], ["S", "4c", 0.0142, 0.25, 0.8933], ["S", "4c", 0.1723, 0.25, 0.4942], ["S", "4c", 0.2691, 0.25, 0.2158]], "relaxed_in": "r²SCAN+rVV10", "starting_structure": "a measured one from the Crystallography Open Database"}, "ground_state": {"method": "r²SCAN+rVV10", "program": "our DFT code", "energy_above_hull_meV_per_atom": 0, "magnetic_order": "none"}, "notes_on_the_results": {"notes": ["Aligned by the mean electrostatic potential, HSE06's valence-band top lies 0.20 eV below r²SCAN+rVV10's, and its conduction-band bottom 0.21 eV above r²SCAN+rVV10's, whose gap is 1.26 eV with the supercell's settings. These values leave out spin–orbit coupling, which hardly changes the ground state's gap. Unless it is said below, a deep level stays put while those edges move, so its depth changes by that edge's shift.", "No positive state was found to be stable in the gap (though the crossing (+1/0) lies only 0.02 eV inside the valence band).", "At a charge of 0, with one unpaired electron and 79% of the atoms' spin on one V, it has 6 S at 2.29 to 2.50 Å, where Hf had 6 S at 2.51 to 2.58 Å. At a charge of −1, with two unpaired electrons and 92% of the atoms' spin on one V, it has 6 S at 2.40 to 2.53 Å, where Hf had 6 S at 2.51 to 2.58 Å. At a charge of −2, with three unpaired electrons and 90% of the atoms' spin on one V, it has 6 S at 2.49 to 2.57 Å, where Hf had 6 S at 2.51 to 2.58 Å.", "At a charge of 0 the defect can capture an electron from the conduction-band bottom, which frees 1.16 eV. The atoms then move, by 2.9 amu^½ Å in mass-weighted distance, and give 0.29 eV to phonons, so the emission peaks at 0.87 eV. Of that relaxation, 0.12 eV is the correction for the cell's size, mostly for the ions' polarisation beyond it. The motion and its forces are only those within the cell. By the forces that set off that motion, the phonons' mean energy is 33 meV, and so the Huang–Rhys factor is 8.7. That makes the band 0.23 eV wide at half its height in the cold, and 0.30 eV at 300 K. The two states' parabolas cross 0.67 eV up, which is the classical barrier to capture without light. Any error in HSE06's gap passes into these energies. Stiff modes rule the phonons' mean energy, so the Huang–Rhys factor is a lower bound. This isn't the light of a transition within V's own d or f shells, which wasn't calculated. In our tests in GaN, this method's emission peaks were 0.15 to 0.9 eV too low.", "With the Fermi level at the valence-band top, the formation energy is 5.89 eV at a charge of −3. By these runs that charge is never stable, and in a larger cell the defect may not keep it.", "With the Fermi level less than 0.40 eV below the conduction-band bottom its energy is below zero, so it would form until it had pushed the Fermi level back."]}, "run_times": {"this_property": ["Our DFT code, r²SCAN single point, 2 runs (20 atoms): 7 s (20 k-points) and 30 s (84 k-points) on 4 vCPUs (AMD EPYC).", "Our DFT code, r²SCAN single point with band energies, 2 runs (20 atoms, 20 k-points): 11 s (bands at 20 k-points) and 14 s (bands at 92 k-points) on 16 vCPUs (AMD EPYC).", "Our DFT code, HSE06 single point with band energies (20 atoms, 32 k-points, bands at 4 k-points): 3.8 min on 32 vCPUs (AMD EPYC).", "Our DFT code, r²SCAN single point with band energies (20 atoms, 48 k-points, bands at 4 k-points): 32 s on 4 vCPUs (AMD EPYC).", "Our DFT code, r²SCAN DFPT Γ-point phonons, permittivity and Born charges with their ground state (20 atoms, 60 k-points, further k-points of its own for the field's response): 3.5 min on 16 vCPUs (AMD EPYC).", "pydefect, finite-size charge corrections, 31 runs: 2 to 3 s each on 4 vCPUs, summing to 69 s.", "Its runs, timed or not, include those on the perfect crystal, and any on an element, but not those behind its hull of competing phases."]}}